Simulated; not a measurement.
{"formula": "C36H30N4", "space_group": "P-1", "property": "Bader charges", "method": {"name": "r²SCAN+rVV10, with Bader's analysis of the density", "program": "our DFT code", "known_error": "In our tests on over 100 crystals, our DFT code's and VASP's mean charges of an element differed by 0.01 e in the median, and by about 0.3 e at most, in perchlorates, where our DFT code's match a calculation with all the electrons."}, "notes": ["Sites are numbered by element in the order of the structure's list, and are given only where an element's atoms differ by 0.05 e or more.", "A Bader charge is not an oxidation state: in a salt it's usually smaller, and in an alloy it also counts how the atoms share the space.", "Our own script averages the atoms' charges, and gives any maximum of the density on a bond between two like atoms of a non-metal or metalloid to those atoms."], "caution": "The crystal's structure or ground state is in some doubt; see the notes after the results.", "values": {"mean_charges_e": {"C": 0.11, "H": 0.04, "N": -1.22}, "charges_of_unlike_sites_e": {"C1": -0.03, "C2": 0.0, "C3": 0.05, "C4": 0.0, "C5": 0.94, "C6": 0.2, "C7": 0.1, "C8": -0.02, "C9": 0.94, "C10": -0.01, "C11": -0.05, "C12": -0.03, "C13": -0.06, "C14": -0.01, "C15": -0.05, "C16": -0.01, "C17": -0.02, "C18": -0.04, "H1": 0.03, "H2": 0.09, "H3": 0.04, "H4": -0.02, "H5": 0.09, "H6": -0.01, "H7": 0.01, "H8": 0.09, "H9": 0.04, "H10": 0.02, "H11": 0.06, "H12": 0.0, "H13": 0.05, "H14": 0.0, "H15": 0.08}, "mean_basin_volumes_Å3": {"C": 9.6, "H": 6.9, "N": 23.0}}, "structure": {"cell": {"a": 6.779, "b": 9.393, "c": 10.614, "alpha": 96.45, "beta": 97.2, "gamma": 94.26}, "sites": [["C", "2i", -0.0071, 0.2006, 0.0557], ["C", "2i", 0.0216, 0.4406, 0.616], ["C", "2i", 0.071, 0.6445, 0.4994], ["C", "2i", 0.0901, 0.5798, 0.6157], ["C", "2i", 0.123, 0.8535, 0.3846], ["C", "2i", 0.1416, 0.7875, 0.4984], ["C", "2i", 0.2101, 0.2617, 0.0575], ["C", "2i", 0.2164, 0.3594, 0.9521], ["C", "2i", 0.2376, 0.8746, 0.6096], ["C", "2i", 0.2901, 0.3395, 0.1899], ["C", "2i", 0.2989, 0.2606, 0.2945], ["C", "2i", 0.3403, 0.138, 0.0275], ["C", "2i", 0.3592, 0.4846, 0.2117], ["C", "2i", 0.3804, 0.3219, 0.4179], ["C", "2i", 0.3937, 0.241, 0.5243], ["C", "2i", 0.4444, 0.5511, 0.3337], ["C", "2i", 0.4564, 0.4686, 0.4382], ["C", "2i", 0.4772, 0.3017, 0.6438], ["H", "2i", 0.0205, 0.874, 0.8734], ["H", "2i", 0.0367, 0.3921, 0.7041], ["H", "2i", 0.0638, 0.857, 0.0385], ["H", "2i", 0.1023, 0.7126, 0.9247], ["H", "2i", 0.1613, 0.6436, 0.7033], ["H", "2i", 0.1186, 0.4463, 0.9625], ["H", "2i", 0.1666, 0.294, 0.8604], ["H", "2i", 0.2444, 0.1477, 0.2803], ["H", "2i", 0.2878, 0.0813, 0.9323], ["H", "2i", 0.3377, 0.0608, 0.0968], ["H", "2i", 0.3364, 0.1286, 0.5083], ["H", "2i", 0.3672, 0.4074, 0.9492], ["H", "2i", 0.3498, 0.5501, 0.1337], ["H", "2i", 0.496, 0.1796, 0.0295], ["H", "2i", 0.486, 0.2373, 0.7228], ["N", "2i", 0.1083, 0.9081, 0.2916], ["N", "2i", 0.3193, 0.9474, 0.6992]], "relaxed_in": "r²SCAN+rVV10", "starting_structure": "a measured one from the Crystallography Open Database"}, "ground_state": {"method": "r²SCAN+rVV10", "program": "our DFT code", "energy_above_hull_meV_per_atom": 197, "magnetic_order": "none"}, "notes_on_the_results": {"notes": ["The basins leave out 3% of the cell, where the density is under 0.001 electrons per bohr³.", "The remaining notes are on the crystal's structure and ground state.", "Its volume ends 8% smaller than in the measured structure from which it began. The calculation leaves out thermal and zero-point expansion.", "In our tests on crystals of molecules, so narrow a gap in r²SCAN+rVV10 was typically 25 to 40% narrower than HSE06's, which may itself be too narrow."]}, "run_times": {"this_property": ["Our DFT code, r²SCAN+rVV10 single point with Bader charges (70 atoms, 60 k-points): 39 s on 16 vCPUs (AMD EPYC)."]}}